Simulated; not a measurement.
{"title": "Selective deposition: Hf(NMe₂)₄ [tetrakis(dimethylamido)hafnium] on a layer of the inhibitor FC₆H₄NH₂ [4-fluoroaniline] on bare W(110)", "layer": {"each_molecule_binds_by": "FC₆H₄NH₂ → C₆H₅NF* + ½ H₂", "molecules_in_the_full_cell": 4, "molecules_per_nm2": 2.7, "note": "The layer is taken as given here, whether or not it would form and last at a process's temperature."}, "notation": "A star marks what is bound to the surface, and an inhibitor's group is written as its formula in square brackets.", "series": [{"series": "Selective deposition: Hf(NMe₂)₄ [tetrakis(dimethylamido)hafnium] on a layer of FC₆H₄NH₂ [4-fluoroaniline] on each surface", "what_changes": "the surface"}, {"series": "Selective deposition: each precursor on a layer of FC₆H₄NH₂ [4-fluoroaniline] on bare W(110)", "what_changes": "the precursor"}, {"series": "Selective deposition: Hf(NMe₂)₄ [tetrakis(dimethylamido)hafnium] on a layer of each inhibitor on bare W(110)", "what_changes": "the inhibitor"}], "method": {"slab": "The slab was cut from the bulk crystal, with 4 atomic layers. The lowest 2 are held at the bulk's places. Its pattern was then repeated in a wider cell. Learned potentials proposed the layer's packing. For this record DFT relaxed all but the 42 held atoms of the slab's 136 (W₈₄C₂₄H₂₀N₄F₄), in a periodic cell of 12.94 by 12.94 Å at 118° (1.48 nm²) that is 30 Å high. Those atoms and that height are the full layer's.", "dft": "Plane-wave PAW DFT, with a cutoff of 570 eV (around which the plane waves fade out), a 2×2 mesh of k-points shifted from Γ by 0.5 and 0.5 of a step, Gaussian smearing of 0.2 eV and a dipole correction. Each gas is one molecule in a box, at the same cutoff. Structures were converged on r²SCAN+rVV10's own forces, to 0.05 eV/Å, or at worst 0.1, unless a doubt says otherwise, by our optimiser, in which a learned potential only chooses the next point. Each energy is then a single point with a search for lower electronic states, magnetic ones included. The values in optB88-vdW and rev-vdW-DF2 are such single points on r²SCAN+rVV10's structures, and not those methods' own minima or saddles.", "search": "The structures were proposed by the potential PET-MAD (PET-MAD-S 1.6, learned from r²SCAN without spin), with D3(BJ) added. For binding, the whole precursor was dropped on the layer from up to 32 starts, and the lowest were briefly annealed with the layer. A reaction's own start counts as bound too, unless the potential's way in to it has a hump that would hinder it. A lower start behind such a hump is noted, or listed as a reaction if it binds by over 1.8 eV. Each search's energies count from the lowest, in DFT, of a few forms of the layer alone, among them any lower one that it had itself made. These reactions were searched, unless a note says otherwise: the sort that is fastest on the clean face and up to two others, at the roomiest places that the layer leaves, and the likeliest of a few sorts of attack on the inhibitor. For each, the precursor was lowered into the layer from up to 32 starts, held with its bonds half made, and annealed. The lowest structures were climbed to saddles, or scanned along those bonds. Where the top was low, the precursor was also drawn back out by stages, to look for a higher point on its way in. DFT then converged the best path's top and its products, but didn't follow the path between them. A saddle has a negative curvature in DFT along the reacting bonds, and may have soft unstable motions besides. Where none was reached, the top is a structure that springs held, without the springs' energy, which can lie above or below the true saddle. Where the way in has a top too, the values are for the one whose free energy at 500 K is estimated to be higher, and each rate takes whichever is higher by its own method and temperature. A second learned potential also annealed some of the best structures, and its structure is used where DFT found that clearly lower. A lower pose or path, or another reaction altogether, may exist.", "states": "All of these are r²SCAN+rVV10's, unless a key names another method. An atom's number is its place in the cell, and a bonded neighbour is any atom within about 1.3 times the sum of the covalent radii, which at a saddle can be a mere contact. Energies count from the surface before the step, with any arriving gas far away. The dipole is the whole cell's, and is positive where its positive end is on top. The room above a site is the mean distance to the inhibitors' nearest heavy atom from points 1.5, 3 and 4.5 Å above it, each counted up to 6 Å. Positions are those of the precursor and the atoms that hold it, with the vacuum along +z.", "rates": "Rates are by transition-state theory, from each named method's energies on r²SCAN+rVV10's structures, with a value for each temperature. The spread is the range of the methods' logarithms. rev-vdW-DF2 and optB88-vdW are close kin, so their agreement shows little. Gases are ideal, with their translation, rigid rotation, symmetry number and spin. Estimated vibrations come from a rule of ours, which turns a gas's rigid motions into soft vibrations and is fitted to calculated ones, so their prefactors are only typical ones. On 919 calculated states, most of them outside that fit, it misses the free energy's thermal part by 12% on average (about 13-fold in a rate at 280 °C), and by far more with bulky ligands, so it's shifted to match a like calculated state where there is one. For a bulky precursor that is bonded or reacting on an insulator's layer, that shift instead comes from fits of ours to how tightly its structure is held, made on about 4,000 calculated states. With each face left out in turn, they miss those states' thermal part by 5% on average (about threefold in a rate at 250 °C). They're less sure in the most crowded states, and at a top that is no saddle. On a conductor's layer the same fits are used, and are less sure, since they were made on insulators. They're corrected there by half of their mean miss on the clean face, for that precursor or else for others. Every site is taken to cover 0.2 nm², to match the calculated one, to ignore its neighbours and to trap each molecule that strikes it while it's empty. Desorption follows from that by detailed balance. “At once” marks a constant over kT/h, about 10¹³ s⁻¹, where this theory fails and no spread is given. A reaction's rate is how fast an unreacted site is converted for good, if that were its only reaction. A product can fall back until its by-product leaves, or until a further step uses it up, which is assumed to take a second. Only the time that a site spends unreacted is counted, so a rate can exceed that step's. An H atom that splits off an arriving molecule on a metal is assumed not to return. The rate includes the wait for a molecule, so it can't exceed the collisions, and methods that all reach that limit may still differ on the barrier. Tunnelling, other conformers and a weakly bound molecule's free gliding are left out, so the spread isn't the whole error. These are single steps on an ideal face, and not rates of growth."}, "known_errors": ["A second check judged r²SCAN+rVV10's mean errors by pass marks that we fixed beforehand. Its measurements are mostly of small molecules, and its desorptions mostly of weakly bound ones, near 200 K. The 55 free-energy barriers to desorption from metals were 22% off, mostly too high, which passes, but is no better than guessing one value for all (rev-vdW-DF2 was 30% off, mostly too low, and misses). Without Au and Ag r²SCAN+rVV10's error is 32%, which would miss. The 31 on bare oxides and graphite were 18% off, which passes (rev-vdW-DF2 was 29% off, and misses). The 20 prefactors of desorption were 1.5 decades off, mostly too high, which only just passes, but is no better than guessing one value for all. The 16 free-energy barriers to a first reaction on metals were 26% off, mostly too low, which misses (rev-vdW-DF2 was 26% off, mostly too low, and misses). The 14 free-energy barriers to a layer's decomposition on metals were 51% off, mostly too high, which misses, and is no better than guessing one value for all (rev-vdW-DF2 was 50% off, and misses). The worst was four times too high, in a perfect layer that left its fragments no free site, and 3 more layers gave no value. The 10 chances that a precursor reacts at a collision were 4.2 decades off, too high in 8, which misses, and is no better than guessing one value for all (rev-vdW-DF2 was 4.0 decades off, too high in 8, and misses). About half of those references are our estimates from the dose that saturates a face, whereas the calculation is for its best site. The 12 chances that H₂ or CH₄ reacts at a collision with a metal were 1.6 decades off, too high in 12, which passes (rev-vdW-DF2 was 1.0 decades off, too high in 10, and passes). The 43 full layers' densities were 27% off, which misses. On metals the outcome was right for 42 of 43 molecules that react on heating, and 18 of 27 that leave whole, which misses. Another 5 of its slowest cases hadn't ended. No rate was checked for a precursor of Mo, Ru or Hf, on a native oxide, or for any precursor on a layer.", "The layer is one packing in a small periodic cell, on an ideal slab, and a missing molecule repeats in every cell. A real layer has a range of gaps, and boundaries and dirt, and can spread aside to make room. A co-reactant can also change it, as by hydrolysing a silane's remaining ligands. So these numbers don't say whether a real film grows. No barrier in a layer has been checked against a measurement.", "Forty cases on layers were searched again, from another seed and with twice the effort. In r²SCAN+rVV10, 76 bound states moved by 0.06 eV on average (5% of the binding), and three were lower by 0.2 to 0.9 eV. 126 reactions' tops moved by 0.15 eV (13% of their mean distance from the gas's level): 12 were lower by 0.2 to 1.3 eV, and 14 higher by 0.2 to 1.0. Both searches share their potentials and their rules for sites, and can miss the same path.", "Outside the rates, energies are electronic ones, extrapolated to no smearing, with no zero-point, thermal or entropy terms and no spin–orbit coupling. They hold for this slab and coverage, and the slab's size wasn't varied for this case.", "These are calculated steps on ideal slabs, and no forecast of whether or where a film grows, even where the methods agree. A rule that we built on such steps called 22 of 50 published cases of selective deposition rightly (44%), where always saying “no selectivity” gets 25."], "on_the_layer_with_one_molecule_missing": {"the_layer_alone": {"room_above_the_roomiest_site_Å": 3.7, "work_function_eV": 3.95, "dipole_e_Å": 0.89}, "binding": {"value": {"quantity": "adsorption energy of the whole precursor, which is negative where it binds", "eV": {"r²SCAN+rVV10": -1.17, "optB88-vdW": -1.2, "rev-vdW-DF2": -0.88}, "agreement": "The slab's 3 methods with dispersion agree on the sign, and span 0.32 eV, or 27% of r²SCAN+rVV10's value."}, "held_by": "bonding of its Hf to an inhibitor's N", "shortest_distances_Å": {"its Hf to an inhibitor's N": 2.6}, "height_of_its_Hf_above_the_undisturbed_layer's_highest_heavy_atom_Å": 1.5, "bader_charge_of_the_bound_molecule_e": 0.07}, "reactions": [{"sort": "scission of one of its C–H bonds", "equation": "Hf(NMe₂)₄ → C₈H₂₃HfN₄* + H*, by C–H scission", "outcome": "DFT converged a saddle, which in the learned potential leads from the whole precursor to the products. On the way in between the inhibitors, the potential found no hump that lay above both its own top of the reaction and a level 1.1 eV under the gas.", "values": [{"quantity": "energy of the saddle, from the layer and the gas apart", "eV": {"r²SCAN+rVV10": -1.11, "optB88-vdW": -0.78, "rev-vdW-DF2": -0.65}, "agreement": "The slab's 3 methods with dispersion agree on the sign, and span 0.46 eV, or 41% of r²SCAN+rVV10's value."}, {"quantity": "barrier, from the bound precursor to the saddle", "eV": {"r²SCAN+rVV10": 0.07, "optB88-vdW": 0.42, "rev-vdW-DF2": 0.23}, "agreement": "The slab's 3 methods with dispersion span 0.35 eV, about a value near zero."}, {"quantity": "that top less the same reaction's on the clean face, each from its own reactants apart, in its own cell and at its own best site, which needn't be the same one", "eV": {"r²SCAN+rVV10": 2.51, "optB88-vdW": 2.15, "rev-vdW-DF2": 2.39}, "agreement": "The slab's 3 methods with dispersion agree on the sign, and span 0.36 eV, or 14% of r²SCAN+rVV10's value."}, {"quantity": "reaction energy with all the products on the surface, from the layer and the gas apart", "eV": {"r²SCAN+rVV10": -2.03, "optB88-vdW": -1.65, "rev-vdW-DF2": -1.51}, "agreement": "The slab's 3 methods with dispersion agree on the sign, and span 0.52 eV, or 26% of r²SCAN+rVV10's value."}], "states": [{"state": "the reaction's top", "energy_eV": -1.11, "lengths_Å": {"C154–H160": 1.42, "H160–W65": 1.82, "C154–W65": 2.44}, "height_of_its_Hf_above_the_undisturbed_layer's_highest_heavy_atom_Å": 0.6, "bonded_neighbours_Å": {"W65": "H160 1.82, C154 2.44, 10 W at 2.64 to 3.17", "C154": "H159 1.09, H158 1.10, N153 1.45, W65 2.44, Hf124 2.80", "H160": "W65 1.82"}, "bader_charges_e": {"W65": 0.2, "C154": 0.08, "H160": -0.08}, "work_function_eV": 3.36, "dipole_e_Å": 1.38}, {"state": "the products on the surface", "energy_eV": -2.03, "lengths_Å": {"C154–H160": 2.61, "H160–W65": 1.95, "C154–W65": 2.33}, "height_of_its_Hf_above_the_undisturbed_layer's_highest_heavy_atom_Å": 1.0, "bonded_neighbours_Å": {"W65": "H160 1.95, C154 2.33, 10 W at 2.65 to 3.17", "C154": "H159 1.10, H158 1.13, N153 1.50, W65 2.33, W64 2.48, W82 2.67", "H160": "W70 1.85, W65 1.95, W69 1.99"}, "bader_charges_e": {"W65": 0.29, "C154": -0.16, "H160": -0.45}, "work_function_eV": 3.08, "dipole_e_Å": 1.61}]}], "not_searched": ["No further reaction was searched, since in the learned potential the precursor reacts freely with the face itself."], "rates": {"celsius": [150, 250, 350], "gas_pressure_Pa": 10, "log10_collisions_with_a_site_per_second": [4.1, 4.1, 4.0], "the_whole_molecule": {"vibrations": "estimated", "entropy_of_adsorption_J_per_mol_K_at_250_C_and_1_bar": -264, "desorption": {"log10_prefactor_per_second_at_250_C": 21.7, "arrhenius_activation_energy_eV_at_250_C": {"r²SCAN+rVV10": 1.18, "optB88-vdW": 1.21}, "log10_rate_constant_per_second": {"r²SCAN+rVV10": [7.6, 10.3, 12.1], "rev-vdW-DF2": [11.1, "at once", "at once"], "optB88-vdW": [7.3, 10.1, 11.9], "spread": [3.8, null, null]}}, "log10_share_of_sites_taken_if_it_did_not_react": {"r²SCAN+rVV10": [-3.4, -6.2, -8.0], "rev-vdW-DF2": [-6.9, -9.0, -10.4], "optB88-vdW": [-3.2, -6.0, -7.9], "spread": [3.7, 3.0, 2.5]}}, "reactions": [{"equation": "Hf(NMe₂)₄ → C₈H₂₃HfN₄* + H*, by C–H scission", "vibrations": "estimated", "over_its_transition_state_from_the_bound_molecule": {"log10_prefactor_per_second_at_250_C": 10.9, "arrhenius_activation_energy_eV_at_250_C": {"r²SCAN+rVV10": 0.05, "rev-vdW-DF2": 0.21, "optB88-vdW": 0.4}, "log10_rate_constant_per_second": {"r²SCAN+rVV10": [10.3, 10.4, 10.5], "rev-vdW-DF2": [8.4, 8.9, 9.2], "optB88-vdW": [6.1, 7.0, 7.7], "spread": [4.2, 3.4, 2.8]}}, "log10_reverse_rate_constant_per_second": {"r²SCAN+rVV10": [0.3, 2.5, 4.0], "rev-vdW-DF2": [1.1, 3.1, 4.5], "optB88-vdW": [1.0, 3.0, 4.4], "spread": [0.8, 0.6, 0.5]}, "log10_chance_that_a_colliding_molecule_reacts_before_it_leaves": {"r²SCAN+rVV10": [0.0, -0.2, -1.6], "rev-vdW-DF2": [-2.6, -4.2, -5.3], "optB88-vdW": [-1.2, -3.0, -4.3], "spread": [2.6, 4.0, 3.7]}, "log10_rate_per_site_per_second": {"r²SCAN+rVV10": [4.1, 3.9, 2.5], "rev-vdW-DF2": [1.5, -0.1, -1.2], "optB88-vdW": [2.9, 1.1, -0.2], "spread": [2.6, 4.0, 3.7]}}]}}, "run_times": ["annealing of the layer with the learned potential PET-MAD and D3(BJ), 2 runs (123 to 136 atoms): 218 to 457 s each on 16 vCPUs (AMD EPYC, Intel Xeon).", "search for the precursor's poses on the layer with the learned potential PET-MAD and D3(BJ), 2 runs (160 to 173 atoms): 1,023 to 1,288 s each on 16 vCPUs (AMD EPYC).", "search for the precursor's reaction in the layer with the learned potential PET-MAD and D3(BJ), 2 runs (160 to 173 atoms): 2,609 to 5,447 s each on 16 vCPUs (AMD EPYC, Intel Xeon).", "r²SCAN+rVV10 relaxation of a molecule in the DFT code, with the learned potential PET-MAD choosing the steps (37 atoms): 141 s on 16 vCPUs (AMD EPYC).", "r²SCAN+rVV10 single point of a molecule in the DFT code, with a search for lower electronic states (37 atoms): 52 s on 16 vCPUs (AMD EPYC).", "r²SCAN+rVV10 relaxation, with the learned potential PET-MAD choosing the steps, 12 runs (123 to 173 atoms): 54 to 1,512 s each on 16 vCPUs (AMD EPYC, Intel Xeon).", "anneals by molecular dynamics, and relaxations with a learned potential, and not DFT, 6 runs (160 to 173 atoms): 131 to 203 s each on one shared H100.", "r²SCAN+rVV10 single point, with a search for lower electronic states, 8 runs (123 to 173 atoms): 1,014 to 5,584 s each on 16 vCPUs (AMD EPYC, Intel Xeon).", "r²SCAN+rVV10 search for a saddle in the DFT code, with the learned potential PET-MAD choosing the steps, 3 runs (160 to 173 atoms): 563 to 1,134 s each on 16 vCPUs (AMD EPYC, Intel Xeon).", "rev-vdW-DF2 single point, with a search for lower electronic states, 8 runs (123 to 173 atoms): 766 to 2,432 s each on 16 vCPUs (AMD EPYC, Intel Xeon).", "optB88-vdW single point, with a search for lower electronic states, 8 runs (123 to 173 atoms): 591 to 2,555 s each on 16 vCPUs (AMD EPYC, Intel Xeon).", "rev-vdW-DF2 single point of a molecule in the DFT code, with a search for lower electronic states (37 atoms): 38 s on 16 vCPUs (AMD EPYC).", "optB88-vdW single point of a molecule in the DFT code, with a search for lower electronic states (37 atoms): 36 s on 16 vCPUs (AMD EPYC)."]}